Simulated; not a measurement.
{"film": "amorphous Ga–Zn oxide (Ga:Zn = 1:1)", "defect": "one H in an oxygen vacancy", "method": "Plane-wave PAW DFT in VASP 6.6.1, with the potentials In_d, Ga_d_GW, Zn, O and H, at 450 eV, in a periodic amorphous cell of about 72 metal atoms, made self-consistent at the one k-point (¼, ¼, ¼). Each run begins with a rough one in PBEsol, which in a charged cell gives a BRMIX warning, as it starts from neutral atoms. Every run is a single point at a structure that r²SCAN relaxed in our DFT code, in a cell that a learned potential had quenched. A defect's structure is a minimum from a search about one site. It needn't be the lowest there, nor its charge the stable one. The cell has one defect for about 100 O, and a uniform background cancels any charge. Its O are matched to the perfect film's by the least movement, which also names any vacant site, and a distance from the defect is from the nearest of that site and its H. r²SCAN and LAK are meta-GGAs, and HSE06 is a screened hybrid. A quadrupole coupling, as NMR sees it, is C_Q = eQV_zz/h, where V_zz is the largest principal value in size of the electric field gradient at the nucleus, with the atoms at rest and no spin. η is that tensor's asymmetry, from 0 to 1, and near 1 the sign of C_Q means little. Q is 2.85783 for ²H, −25.58 for ¹⁷O, 772 for ¹¹⁵In, 107 for ⁷¹Ga and 122 for ⁶⁷Zn, in mb (Pyykkö, Mol. Phys. 116, 1328, 2018), the last good to 8%. The cores are frozen, so their polarisation is left out. The atoms described are any H, any hydroxyl's O, the nearest metal to any H on metal and, where electrons are trapped, the nearby metal or pair of metals whose spheres gain most s electrons in r²SCAN. Beside an H, those must also match the metals that hold the electrons in our DFT code. If that leaves no O or no metal, the most changed one is added, which is that within 4 Å whose 1s level the defect moves most, up or down. In, Ga and Zn count as bonded to O within 2.65, 2.35 and 2.5 Å, and to H within 2.45, 2.2 and 2.25, and H to O within 1.3.", "film's_making": "The film is modelled by 8 cubic, periodic and stoichiometric cells of 162 atoms, with no surface and no hydrogen of their own. A learned potential cooled each from a melt, at 10 K/ps from 1,900 to 700 K, at no pressure. r²SCAN relaxed the cells to zero pressure, though a cube keeps a shear stress of about 1 GPa, and aged them: it put a vacancy (neutral, and +2) or a proton at each O, or a hydride beside each metal atom, relaxed, undid that and relaxed again, and kept any form that was over 0.04 eV lower with no O–O or metal–metal bond. A wider search can still find lower ones. A sputtered or ALD film isn't made so, and its structure may differ.", "known_errors": "Against PySCF's r²SCAN with all electrons in 11 small molecules, the gradients at In, Ga and Zn were on average 10 to 12% too small with the usual potentials, and 2 to 4% with semicore ones, which free the next s and p shells. With either they were about 4% too small at O, and 3% too large at H. In four cells of amorphous InGaZnO₄, semicore potentials raised In's by 10%, Ga's by 9% and Zn's by 4%. No value here is corrected for that. In five defects' cells with the usual potentials, a cutoff of 600 eV or four k-points moved an element's in r²SCAN by under 1% on average. No larger cell was tried, and no second code has repeated a film.", "lab_check": "Against seven measured couplings of Zn, Ga and O in crystalline oxides and hydroxides, r²SCAN's median miss was 20%, which misses our bar of 15%, LAK's 20% and HSE06's 18%. r²SCAN's were 20 to 26% too small at three Ga, 43% at the one Zn, and up to 17% too large at three O. With semicore potentials, which we tried afterwards, its median miss was 18%. We found none at In or H, or in a film.", "series": "Quadrupole couplings: single H atoms in oxygen vacancies in amorphous Ga–Zn oxide (Ga:Zn = 1:1)", "cell": {"name": "cell 7, site 87", "atoms_with_no_defect": "Ga36 Zn36 O90", "side_Å": 12.69, "film's_density_g/cm³": 5.17}, "charge": "−1", "hydrogen_is": "H on metal", "metals_about_the_vacant_site_in_the_perfect_film": "GaZn2", "atoms_within_4_Å_of_the_defect_or_described_below,_by_their_numbers_in_this_cell,_xyz_in_Å": "the vacant site: 1.11 1.22 1.80; H 161: 0.00 0.00 0.00; Ga 22: 0.88 1.25 0.43; Zn 44: 0.08 2.30 2.43; Zn 51: 1.48 0.28 3.15; Ga 4: 0.24 -1.75 0.56; O 116: -1.52 -1.53 1.07; O 132: 1.43 -1.83 -0.84; O 100: -0.27 2.39 -0.63; O 103: 1.29 -1.29 1.99; O 119: 2.50 1.13 -0.46; Ga 11: -2.04 2.09 -0.07; O 98: 3.41 -0.22 2.94; O 93: -1.29 -1.76 -2.00; O 102: -1.86 1.74 1.78; Ga 3: 2.86 -0.61 -1.27; O 114: 0.34 0.04 4.71; O 99: -2.93 0.85 -1.06; Zn 36: 0.56 -1.75 -2.66; Zn 63: -2.51 -0.30 2.06; O 139: 0.25 4.35 2.17; O 121: -0.42 2.84 4.22; O 127: 3.14 2.02 4.28; Ga 35: 4.30 1.37 2.96; Ga 17: 3.09 -1.61 1.80; Ga 25: -2.70 -0.59 -2.19; Ga 13: 3.68 2.61 -0.19; O 78: 0.07 1.22 -3.36; O 145: 2.50 4.05 0.04; Ga 29: -0.12 2.77 -2.46; O 125: 4.60 2.48 1.45; O 158: 0.10 -3.65 1.18; O 159: 2.23 -0.79 -3.08; Zn 54: 2.05 5.02 1.69; Ga 15: -0.08 1.66 5.59", "about_this_form": ["Its H is bonded as at charge +1, and metals nearby trap the two further electrons. Except in Ga-rich films with no In, such forms nearly always lie over their site's form at +1 in HSE06, even with the Fermi level at the conduction edge."], "nuclei": [{"nucleus": "²H of atom 161", "is": "an H on metal", "neighbours_(and_how_many_O_each_metal_has)": "Ga at 1.59 Å (2 O), Ga at 1.86 Å (4 O); nearest O at 2.41 and 2.47 Å", "C_Q_MHz": {"r²SCAN": 0.078, "LAK": 0.081, "HSE06": 0.079}, "η": {"r²SCAN": 0.3, "LAK": 0.29, "HSE06": 0.31}}, {"nucleus": "¹⁷O of atom 132", "is": "the most changed O within 4 Å", "neighbours_(and_how_many_O_each_metal_has)": "Ga at 1.84 Å (4 O), Ga at 1.93 Å (5 O), Zn at 2.02 Å (4 O)", "from_the_defect_Å": 2.47, "in_the_perfect_film": "Ga at 1.83 Å (4 O), Ga at 1.88 Å (4 O), Ga at 2.11 Å (5 O)", "moved_from_there_Å": 1.18, "in_the_perfect_film_in_r²SCAN": {"C_Q_MHz": 5.23, "η": 0.38}, "C_Q_MHz": {"r²SCAN": -4.73, "LAK": -4.52, "HSE06": -4.9}, "η": {"r²SCAN": 0.69, "LAK": 0.63, "HSE06": 0.7}}, {"nucleus": "⁷¹Ga of atom 22", "is": "a metal with a share of the trapped electrons", "neighbours": "O at 1.86 and 1.94 Å; H at 1.59 Å; nearest metal Zn at 2.39 Å", "from_the_defect_Å": 1.39, "in_the_perfect_film": "O at 1.80, 1.83, 1.85 and 1.88 Å; nearest metal Ga at 2.82 Å", "moved_from_there_Å": 0.48, "s_electrons_gained_in_r²SCAN": 0.11, "in_the_perfect_film_in_r²SCAN": {"C_Q_MHz": 12.6, "η": 0.73}, "C_Q_MHz": {"r²SCAN": 20.4, "LAK": 21.0, "HSE06": 21.0}, "η": {"r²SCAN": 0.67, "LAK": 0.72, "HSE06": 0.66}}, {"nucleus": "⁶⁷Zn of atom 44", "is": "a metal with a share of the trapped electrons", "neighbours": "O at 1.93, 2.08 and 2.11 Å; nearest metal Ga at 2.39 Å", "from_the_defect_Å": 1.62, "in_the_perfect_film": "O at 1.85, 1.92, 1.99 and 2.03 Å; nearest metal Ga at 2.81 Å", "moved_from_there_Å": 0.27, "s_electrons_gained_in_r²SCAN": 0.09, "in_the_perfect_film_in_r²SCAN": {"C_Q_MHz": -23.6, "η": 0.77}, "C_Q_MHz": {"r²SCAN": -27.4, "LAK": -28.1, "HSE06": -29.6}, "η": {"r²SCAN": 0.32, "LAK": 0.32, "HSE06": 0.29}}], "other_atoms_within_4_Å": {"columns": "the atom (and its neighbours), its distance from the defect in Å, C_Q in MHz in the perfect film in r²SCAN, the same here in r²SCAN, LAK and HSE06, and η here in r²SCAN", "rows": ["Zn 51 (3 O, was 4 O) 1.69 -18.5 -18.4 -18.4 -19.0 0.64", "Ga 4 (4 O and 1 H, was 4 O) 1.86 22.0 -21.6 -21.8 -22.8 0.71", "O 116 (GaZn2) 2.41 4.43 4.36 3.99 4.53 0.89", "O 100 (Ga3) 2.49 5.57 5.50 5.20 5.67 0.16", "O 103 (Ga2Zn) 2.53 2.64 3.39 3.15 3.58 0.11", "O 119 (Ga3) 2.66 4.98 5.71 5.33 5.96 0.15", "Ga 11 (4 O) 2.92 -19.1 -15.1 -15.2 -15.8 0.31", "O 98 (Ga2Zn) 2.94 -4.37 -3.88 -3.59 -4.07 0.94", "O 93 (Ga2Zn) 2.96 5.50 5.53 5.25 5.67 0.52", "O 102 (Ga2Zn2) 3.02 -3.35 -3.32 -3.24 -3.42 0.57", "Ga 3 (5 O) 3.19 16.8 19.3 19.3 19.9 0.29", "O 114 (Ga2Zn) 3.23 4.93 4.88 4.56 5.03 0.37", "O 99 (Ga2Zn) 3.23 5.63 5.60 5.22 5.79 0.97", "Zn 36 (4 O) 3.23 -22.1 18.8 19.1 19.1 0.88", "Zn 63 (4 O) 3.26 37.4 35.7 36.2 36.3 0.59", "O 139 (GaZn3) 3.26 -2.60 -2.38 -2.31 -2.41 0.61", "O 121 (Ga2Zn) 3.29 4.22 3.84 3.59 4.01 0.80", "O 127 (Ga2Zn) 3.30 4.08 3.83 3.68 3.94 0.90", "Ga 35 (4 O) 3.40 14.9 15.0 14.9 15.5 0.77", "Ga 17 (4 O) 3.46 24.5 20.7 20.7 21.2 0.18", "Ga 25 (4 O) 3.53 15.8 15.9 15.9 16.5 0.33", "Ga 13 (4 O) 3.53 -13.5 -13.4 -13.5 -14.2 0.33", "O 78 (Ga2Zn) 3.58 4.27 4.28 3.96 4.46 0.37", "O 145 (Ga2Zn) 3.61 5.32 5.36 5.02 5.53 0.39", "Ga 29 (4 O) 3.70 15.8 -11.0 -11.0 -11.4 0.66", "O 125 (Ga2Zn) 3.72 6.23 6.20 5.84 6.38 0.46", "O 158 (Ga2Zn2) 3.83 2.62 -2.63 -2.53 -2.72 0.68", "O 159 (Ga2Zn2) 3.88 -2.97 -2.54 2.48 -2.67 0.99", "Zn 54 (4 O) 3.92 -7.6 -8.0 -8.1 -8.3 0.77", "Ga 15 (4 O) 4.00 13.2 -12.9 -13.0 -13.4 0.83"]}, "run_times": ["r²SCAN ground state, with core levels and field gradients, in VASP, 2 runs (162 atoms): 645 to 694 s each on 16 vCPUs (AMD EPYC).", "LAK ground state, with core levels and field gradients, in VASP (162 atoms): 602 s on 16 vCPUs (AMD EPYC).", "HSE06 ground state, with core levels and field gradients, in VASP (162 atoms): 3,269 s on 16 vCPUs (AMD EPYC)."]}